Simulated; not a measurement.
{"formula": "Ba3In2O5Te", "space_group": "P4/mmm", "property": "electronic permittivity and Born charges", "method": {"name": "HSE06 perturbation theory, with the ions held, on the structure from r²SCAN", "program": "dft", "known_error": "In our tests of HSE06 on 19 crystals without moments, the electronic permittivity was typically 2% from the measured one, and at worst 35% too low."}, "notes": ["The indices and the reflectance, at normal incidence, hold well below the gap and above the vibrations, and the polarisability is by Clausius and Mossotti's relation. A single permittivity is a mean over directions, and the single index and the reflectance follow from the mean electronic permittivity. The principal indices are listed lowest first, and the birefringence is their spread.", "Tensors have x along a and y in the plane of a and b, and a Born tensor is that of the atom at its site's listed position, with a row for each direction of the field. An element's sites are numbered in the structure's order.", "The structure's stability wasn't tested in HSE06.", "The remaining notes are on the crystal's structure and ground state.", "The gap of an oxide of Zn, Cd, In or tetravalent Sn in r²SCAN is often half the real one.", "With spin–orbit coupling a gap in r²SCAN is usually too narrow, so it needn't be nearer the real one than the gap without."], "caution": "Some of these results are doubtful; see the notes after them.", "values": {"electronic_permittivity": 4.85, "refractive_index": 2.2, "principal_refractive_indices": [2.199, 2.199, 2.206], "birefringence": 0.006, "reflectance_below_the_gap": 0.141, "electronic_polarisability_Å3_per_formula_unit": 29.2, "electronic_permittivity_tensor": [[4.84, 0, 0], [0, 4.84, 0], [0, 0, 4.86]], "born_charges_e": [{"site": "Ba1", "mean": 2.93, "tensor": [[2.73, 0, 0], [0, 2.73, 0], [0, 0, 3.34]]}, {"site": "Ba2", "mean": 2.5, "tensor": [[2.49, 0, 0], [0, 2.49, 0], [0, 0, 2.5]]}, {"site": "In", "mean": 3.58}, {"site": "O1", "mean": -2.59, "tensor": [[-1.99, 0, 0], [0, -1.99, 0], [0, 0, -3.8]]}, {"site": "O2", "mean": -2.57, "tensor": [[-3.05, 0, 0], [0, -2.28, 0], [0, 0, -2.36]]}, {"site": "Te", "mean": -2.23, "tensor": [[-2.21, 0, 0], [0, -2.21, 0], [0, 0, -2.25]]}]}, "structure": {"cell": {"a": 4.266, "c": 11.963}, "sites": [["Ba", "1a", 0, 0, 0], ["Ba", "2g", 0, 0, 0.3347], ["In", "2h", 0.5, 0.5, 0.1727], ["O", "1c", 0.5, 0.5, 0], ["O", "4i", 0, 0.5, 0.1942], ["Te", "1d", 0.5, 0.5, 0.5]], "relaxed_in": "r²SCAN", "starting_structure": "a calculated one, made by putting other elements into a structure from the Materials Project or the Crystallography Open Database and relaxing it with the learned potential PET-OMat"}, "ground_state": {"method": "r²SCAN", "program": "dft", "energy_above_hull_meV_per_atom": 0, "magnetic_order": "none"}, "notes_on_the_results": {"notes": ["Those differ slightly, which adds to the error of any difference between the runs, and can by itself fail a check.", "The field's first k-mesh was too coarse, so HSE06's response is from a finer one.", "Where the gap without exact exchange is narrow or closed, as it is here, HSE06's electronic permittivity can be far off.", "Spin–orbit coupling closes the gap in r²SCAN, so these values, which leave it out, may be far off."]}, "run_times": {"this_property": ["HSE06 single point (11 atoms, 36 k-points): 12 s on 16 vCPUs (AMD EPYC).", "HSE06 DFPT permittivity and Born charges with their ground state (11 atoms, 36 k-points): 7.0 min on 16 vCPUs (AMD EPYC).", "HSE06 DFPT permittivity and Born charges with their ground state (11 atoms, 128 k-points, further k-points of its own for the field's response): 2.6 min on 32 vCPUs (AMD EPYC).", "Together these used 3.3 vCPU-hours."]}}